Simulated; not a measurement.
{"formula": "TiSnO3", "space_group": "P2_1/m", "property": "dielectric response", "method": {"name": "r²SCAN perturbation theory for the field, and r²SCAN+rVV10 finite displacements for the vibrations, at 0 K", "program": "dft", "known_error": "In our tests against measurements, in r²SCAN, electronic permittivities over 5, in transition metals' compounds, were typically 16% too high (12 crystals), and static ones from 20 to 40 were 16% off (20, mostly measured at room temperature)."}, "notes": ["The indices and the reflectance, at normal incidence, hold well below the gap and above the vibrations, and the polarisability is by Clausius and Mossotti's relation. A single permittivity is a mean over directions, and the single index and the reflectance follow from the mean electronic permittivity. The principal indices are listed lowest first, and the birefringence is their spread.", "Tensors have x along a and y in the plane of a and b, and a Born tensor is that of the atom at its site's listed position, with a row for each direction of the field. An element's sites are numbered in the structure's order.", "The listed frequencies are harmonic, at Γ and transverse, with each degenerate set given once. Stability away from Γ wasn't calculated.", "The values leave out spin–orbit coupling.", "The remaining notes are on the crystal's structure and ground state.", "The gap in r²SCAN+rVV10 is typically 20 to 30% too narrow, by our tests."], "structure": {"cell": {"a": 6.151, "b": 3.658, "c": 6.702, "beta": 111.4}, "sites": [["Ti", "2e", 0.0178, 0.25, 0.1936], ["Sn", "2e", 0.4196, 0.25, 0.7225], ["O", "2e", 0.0532, 0.25, 0.902], ["O", "2e", 0.3091, 0.25, 0.3865], ["O", "2e", 0.8059, 0.25, 0.3269]], "relaxed_in": "r²SCAN+rVV10", "starting_structure": "a calculated one from the Alexandria database"}, "values": {"static_permittivity": 24.6, "electronic_permittivity": 5.63, "ionic_permittivity": 19.0, "refractive_index": 2.37, "principal_refractive_indices": [2.286, 2.376, 2.455], "birefringence": 0.169, "reflectance_below_the_gap": 0.166, "electronic_polarisability_Å3_per_formula_unit": 10.2, "static_permittivity_tensor": [[23.6, 0, -4.6], [0, 37.9, 0], [-4.6, 0, 12.3]], "electronic_permittivity_tensor": [[6.03, 0, 0.01], [0, 5.64, 0], [0.01, 0, 5.23]], "born_charges_e": [{"site": "Ti", "mean": 4.83, "tensor": [[5.37, 0, -0.19], [0, 5.06, 0], [0.5, 0, 4.04]]}, {"site": "Sn", "mean": 3.41, "tensor": [[3.22, 0, -0.2], [0, 3.79, 0], [-0.36, 0, 3.21]]}, {"site": "O1", "mean": -2.76, "tensor": [[-1.62, 0, 0.7], [0, -4.45, 0], [0.46, 0, -2.2]]}, {"site": "O2", "mean": -2.78, "tensor": [[-3.11, 0, -0.9], [0, -1.47, 0], [-0.97, 0, -3.76]]}, {"site": "O3", "mean": -2.7, "tensor": [[-3.86, 0, 0.6], [0, -2.94, 0], [0.38, 0, -1.3]]}], "infrared_active_frequencies_cm-1": [83, 119, 188, 224, 260, 320, 324, 420, 512, 515, 657, 713], "permittivity_that_each_adds": [6.41, 3.72, 0.46, 1.35, 1.34, 1.86, 0.13, 0.9, 0.47, 1.12, 0.82, 0.39], "other_optical_frequencies_cm-1": [52, 76, 123, 164, 203, 248, 275, 278, 335, 380, 427, 510, 623, 668, 793], "highest_polar_longitudinal_frequency_cm-1": 851}, "measured": ["Measured on TiSnO3 (R-3): highest zone-centre phonon 706 cm⁻¹ (powder, 300 K, Raman)."], "ground_state": {"method": "r²SCAN+rVV10", "program": "dft", "energy_above_hull_meV_per_atom": 68, "magnetic_order": "none"}, "notes_on_the_results": {"notes": ["Light that passes straight through the layers has indices of 2.305 and 2.376, which differ by 0.071.", "For a field straight across the layers the static permittivity is 19.0. Of the 19.0 that the ions add to the mean permittivity, 6.41 comes from the vibration at 83 cm⁻¹ (kinetic energy 44% Sn, 30% Ti and 26% O), 3.72 from that at 119 cm⁻¹ (41% O, 39% Sn and 20% Ti) and 1.86 from that at 320 cm⁻¹ (92% O). The polar vibrations' mean frequency, weighted by what each adds and taken over inverse squares, is 121 cm⁻¹.", "The lowest optical vibration's kinetic energy is 97% Sn, and the highest one's 83% O and 17% Ti.", "The structure's symmetry forbids piezoelectricity.", "The remaining notes are on the crystal's structure and ground state.", "Another structure of this formula, one from the Materials Project in space group R-3, lies 41 meV per atom below the crystal."]}, "run_times": {"this_property": ["r²SCAN+rVV10 finite-difference Γ-point phonons with their ground state (10 atoms, 96 k-points): 49 s on 16 vCPUs (AMD EPYC).", "r²SCAN DFPT permittivity and Born charges with their ground state (10 atoms, 96 k-points, further k-points of its own for the field's response): 15 s on 16 vCPUs (AMD EPYC).", "Together these used 17 vCPU-minutes."]}}